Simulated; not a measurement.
{"formula": "Mg2GaO2(BO3)", "space_group": "Pbam", "property": "electric field gradients and quadrupole couplings", "method": {"name": "r²SCAN", "program": "dft", "known_error": "In our tests on 74 crystals, 83 quadrupole couplings of various elements lay typically 10% from the measured ones, and within 25% four times in five, though small ones can be far off."}, "notes": ["The gradients are for atoms at rest. Vzz is the tensor's principal value of largest size. A coupling is the size of eQVzz/h, for the isotope's tabulated quadrupole moment Q (Stone, IAEA, INDC(NDS)-0833, 2021). A site's number counts its element's sites in the structure's order.", "The remaining notes are on the crystal's structure and ground state.", "The gap in r²SCAN is typically 20 to 30% too narrow, by our tests."], "caution": "Some of these results are doubtful; see the notes after them.", "structure": {"cell": {"a": 9.226, "b": 12.252, "c": 2.969}, "sites": [["Mg", "2a", 0, 0, 0], ["Mg", "2d", 0, 0.5, 0.5], ["Mg", "4g", 0.0012, 0.2812, 0], ["Ga", "4h", 0.2392, 0.1159, 0.5], ["B", "4h", 0.2278, 0.8601, 0.5], ["O", "4g", 0.1104, 0.1431, 0], ["O", "4g", 0.1199, 0.577, 0], ["O", "4h", 0.1238, 0.358, 0.5], ["O", "4h", 0.1502, 0.9568, 0.5], ["O", "4h", 0.1515, 0.7622, 0.5]], "relaxed_in": "r²SCAN", "starting_structure": "a guess, made by putting other elements into another crystal's structure, and relaxing or resizing it with learned potentials"}, "values": {"sites": {"Mg1": {"Vzz_1e21_V_per_m2": -1.69, "asymmetry": 0.18, "isotope": "25Mg", "quadrupole_coupling_size_MHz": 8.14, "highest_NQR_line_MHz": 2.43}, "Mg2": {"Vzz_1e21_V_per_m2": 0.6, "asymmetry": 0.14, "isotope": "25Mg", "quadrupole_coupling_size_MHz": 2.91, "highest_NQR_line_MHz": 0.87}, "Mg3": {"Vzz_1e21_V_per_m2": -1.95, "asymmetry": 0.18, "isotope": "25Mg", "quadrupole_coupling_size_MHz": 9.4, "highest_NQR_line_MHz": 2.8}, "Ga": {"Vzz_1e21_V_per_m2": 6.76, "asymmetry": 0.66, "Vzz_axis": "towards a neighbouring O", "isotope": "69Ga", "quadrupole_coupling_size_MHz": 28.0, "highest_NQR_line_MHz": 15.0}, "B": {"Vzz_1e21_V_per_m2": 2.74, "asymmetry": 0.11, "isotope": "11B", "quadrupole_coupling_size_MHz": 2.69, "highest_NQR_line_MHz": 1.35}, "O1": {"Vzz_1e21_V_per_m2": 4.92, "asymmetry": 0.82, "isotope": "17O", "quadrupole_coupling_size_MHz": 3.05, "highest_NQR_line_MHz": 0.83}, "O2": {"Vzz_1e21_V_per_m2": 5.71, "asymmetry": 0.95, "isotope": "17O", "quadrupole_coupling_size_MHz": 3.54, "highest_NQR_line_MHz": 0.943}, "O3": {"Vzz_1e21_V_per_m2": 6.3, "asymmetry": 0.84, "isotope": "17O", "quadrupole_coupling_size_MHz": 3.9, "highest_NQR_line_MHz": 1.06}, "O4": {"Vzz_1e21_V_per_m2": 6.37, "asymmetry": 0.31, "isotope": "17O", "quadrupole_coupling_size_MHz": 3.95, "highest_NQR_line_MHz": 1.16}, "O5": {"Vzz_1e21_V_per_m2": 5.85, "asymmetry": 0.15, "isotope": "17O", "quadrupole_coupling_size_MHz": 3.62, "highest_NQR_line_MHz": 1.08}}}, "ground_state": {"method": "r²SCAN", "program": "dft", "energy_above_hull_meV_per_atom": 0, "magnetic_order": "none"}, "notes_on_the_results": {"notes": ["By Löwdin's projections, Ga's p orbital along the axis of Vzz holds 0.43 electrons, and the two across it 0.46 each on average. These counts move charge from anions to cations, so they compare only between sites with like neighbours, and to about 0.03 electron. In our tests an imbalance of under 0.2 electron followed the gradient poorly.", "Where the asymmetry is near 1, Vzz's sign and axis say little."]}, "run_times": {"this_property": ["r²SCAN single point with electric field gradients (36 atoms, 108 k-points): 9 s on 16 vCPUs (AMD EPYC).", "r²SCAN single point (36 atoms, 108 k-points): 19 s on 16 vCPUs (AMD EPYC).", "Together these used 7.5 vCPU-minutes."]}}